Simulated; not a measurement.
{"formula": "Nb3TeCl7", "space_group": "P-3m1", "property": "effective masses", "method": {"name": "r²SCAN+rVV10 without spin–orbit coupling or phonons, as the bare bands' conductivity masses, averaged over each edge's carriers at 300 K", "program": "The DFT code and BoltzTraP2 26.3.1"}, "notes": ["A carrier's mass is the harmonic mean over directions.", "The distance to the next band is the least at one k-point, among the states within 0.1 eV of the edge."], "caution": "Some of these results are doubtful; see the notes after them.", "structure": {"cell": {"a": 6.892, "c": 12.646}, "sites": [["Nb", "6i", 0.473, 0.527, 0.2399], ["Te", "2d", "1/3", "2/3", 0.4087], ["Cl", "2d", "1/3", "2/3", 0.8684], ["Cl", "6i", 0.1655, 0.8345, 0.6592], ["Cl", "6i", 0.1677, 0.8323, 0.1154]], "relaxed_in": "r²SCAN+rVV10", "starting_structure": "a calculated one from the Materials Project"}, "values": {"electron_mass_mₑ": 6.1, "electron_masses_by_direction_mₑ": {"in the ab plane": 4.9, "along c": 11}, "electron_density_of_states_mass_mₑ": 10, "effective_density_of_conduction_states_at_300_K_per_cm3": 8e+20, "conduction_bottom_at": "M", "distance_to_the_next_conduction_band_eV": 0.0, "hole_mass_mₑ": 4.4, "hole_masses_by_direction_mₑ": {"in the ab plane": 3.9, "along c": 6.3}, "hole_density_of_states_mass_mₑ": 6.3, "effective_density_of_valence_states_at_300_K_per_cm3": 4e+20, "valence_top_at": "M", "distance_to_the_next_valence_band_eV": 0.0}, "ground_state": {"method": "r²SCAN+rVV10", "program": "dft", "energy_above_hull_meV_per_atom": 0, "magnetic_order": "none"}, "notes_on_the_results": {"notes": ["The gap of these bands, 0.88 eV, is well under HSE06's with spin–orbit coupling, 1.57, so their edges may be other states than the real ones, or have other shapes.", "The remaining notes are on the crystal's structure and ground state.", "At its size, the gap in r²SCAN+rVV10 is typically 20 to 40% too narrow, by our tests, and can be under half the real one."], "on_the_method": {"known_error": "We have no test on bands as narrow as its electrons' and holes', whose masses depend strongly on the functional, and whose real carriers often hop as small polarons."}}, "run_times": {"this_property": ["r²SCAN+rVV10 single point with band energies, 4 runs (22 atoms, 75 k-points): from 14 s (bands at 24 k-points) to 2.4 min (bands at 320 k-points) on 16 vCPUs (AMD EPYC), summing to 3.8 min.", "BoltzTraP2, band interpolation and Boltzmann transport (22 atoms, 6 bands, 116 irreducible k-points): 3 s on 4 vCPUs (Intel Xeon).", "Together these used 61 vCPU-minutes."]}}